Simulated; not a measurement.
{"formula": "PbZrF6", "space_group": "Cmme", "property": "Seebeck coefficient against doping and temperature", "of": {"carriers": "electrons"}, "method": {"name": "Boltzmann equation at a constant relaxation time, on r²SCAN's bands with spin–orbit coupling", "program": "The DFT code and BoltzTraP2 26.3.1", "known_error": "In our only tests with gaps over 1 eV in r²SCAN, on three oxides and TiCoSb, whose gaps reach 2.2 eV, it fell short of all 14 measured coefficients, typically by a third."}, "notes": ["BoltzTraP2 interpolated the bands from 191 k-points that symmetry leaves distinct, and misses further points near the edges by about 1 meV.", "Each mass is that of one parabolic band with as many electrons and the same conductivity or Seebeck coefficient.", "While one sign of carrier conducts, the coefficient depends on how the relaxation time changes with energy, and not on its length. The second set of values has scattering in proportion to the density of states, which in doped crystals missed measurements by more, nearly always falling short, and sometimes had the wrong sign.", "Doping only moves the Fermi level in the static crystal's bands, which is crude at 10²¹ per cm³. Phonon drag and polarons are left out, and whether the crystal can be so doped or so heated isn't calculated.", "The remaining notes are on the crystal's structure and ground state.", "The gap of a halide in r²SCAN is typically 25 to 35% too narrow, by our tests.", "With spin–orbit coupling a gap in r²SCAN is usually too narrow, so it needn't be nearer the real one than the gap without."], "caution": "Some of these results are doubtful; see the notes after them.", "structure": {"cell": {"a": 7.542, "b": 11.221, "c": 5.334}, "sites": [["Pb", "4g", 0, 0.25, 0.4686], ["Zr", "4a", 0.25, 0, 0], ["F", "8m", 0, 0.0701, 0.1616], ["F", "16o", 0.1871, 0.1281, 0.7441]], "relaxed_in": "r²SCAN", "starting_structure": "a calculated one from the Materials Project"}, "values": {"net_doping_per_cm3": [1e+18, 1e+19, 1e+20, 1e+21], "seebeck_coefficient_microvolt_per_K": {"300 K": [-694, -496, -304, -130], "600 K": [-767, -569, -371, -173], "900 K": [-791, -592, -394, -192]}, "seebeck_coefficient_with_scattering_by_density_of_states_microvolt_per_K": {"300 K": [-597, -400, -218, -122], "600 K": [-750, -552, -358, -189], "900 K": [-800, -602, -404, -211]}, "seebeck_coefficient_by_axis_microvolt_per_K": {"a": {"300 K": [-709, -511, -318, -138], "600 K": [-776, -577, -379, -179], "900 K": [-796, -597, -399, -196]}, "b": {"300 K": [-629, -432, -238, -57], "600 K": [-694, -496, -298, -99], "900 K": [-728, -530, -332, -134]}, "c": {"300 K": [-631, -434, -241, -62], "600 K": [-698, -500, -302, -104], "900 K": [-734, -535, -337, -140]}}, "conductivity_over_relaxation_time_1e18_per_ohm_m_s": {"300 K": [0.011, 0.11, 1.1, 10], "600 K": [0.01, 0.1, 1.0, 9.6], "900 K": [0.0094, 0.094, 0.94, 9.1]}, "conductivity_over_relaxation_time_by_axis_1e18_per_ohm_m_s": {"a": {"300 K": [0.028, 0.28, 2.8, 27], "600 K": [0.027, 0.27, 2.7, 27], "900 K": [0.026, 0.26, 2.6, 26]}, "b": {"300 K": [0.0032, 0.032, 0.29, 1.7], "600 K": [0.0016, 0.016, 0.15, 1.1], "900 K": [0.0011, 0.011, 0.1, 0.82]}, "c": {"300 K": [0.0033, 0.033, 0.3, 1.8], "600 K": [0.0017, 0.017, 0.16, 1.2], "900 K": [0.0012, 0.012, 0.11, 0.9]}}, "fermi_level_above_the_conduction_band_bottom_eV": {"300 K": [-0.13, -0.07, -0.01, 0.07], "600 K": [-0.33, -0.21, -0.09, 0.05], "900 K": [-0.55, -0.37, -0.19, 0.01]}, "conductivity_mass_in_electron_masses": {"300 K": [2.5, 2.5, 2.5, 2.7], "600 K": [2.8, 2.8, 2.8, 2.9], "900 K": [3.0, 3.0, 3.0, 3.1]}, "seebeck_mass_in_electron_masses": {"300 K": [4.7, 4.8, 4.9, 5.0], "600 K": [4.2, 4.2, 4.1, 3.8], "900 K": [3.3, 3.3, 3.3, 3.0]}, "highest_power_factor_over_relaxation_time_1e10_W_per_m_K2_s": {"300 K": 18, "600 K": 29, "900 K": 34}, "doping_at_that_power_factor_per_cm3": {"300 K": 7e+20, "600 K": 9e+20, "900 K": 1e+21}, "seebeck_coefficient_at_that_power_factor_microvolt_per_K": {"300 K": -158, "600 K": -180, "900 K": -192}, "gap_of_these_bands_eV": 5.03}, "ground_state": {"method": "r²SCAN", "program": "dft", "energy_above_hull_meV_per_atom": 0, "magnetic_order": "none"}, "notes_on_the_results": {"notes": ["The bands have a gap of 5.03 eV, against a gap of 5.62 eV without spin–orbit coupling.", "Within 0.3 eV of their bottom, the conduction bands have minima at the zone-boundary point k = (0, 1, 0.5) (one valley) and at Γ (one valley, 0.04 eV higher). Here k is in the reciprocal axes of the conventional cell. Valleys with a barrier of under 15 meV between them count as one.", "The values without an axis are for grains of all orientations side by side. It can conduct under 5% as well along b and along c as it does at best, so the coefficient there is of little use.", "The highest power factor is sought among the dopings of 10¹⁷ to 10²¹ per cm³ that give the coefficient the carriers' own sign, and leave the Fermi level within 0.5 eV of the gap. At 900 K it is still rising at one of those limits."]}, "run_times": {"this_property": ["r²SCAN+SOC single point with band energies, 3 runs (16 atoms, 54 k-points): from 8 s (bands at 4 k-points) to 79 s (bands at 185 k-points) on 16 vCPUs, summing to 1.8 min.", "BoltzTraP2, band interpolation and Boltzmann transport (16 atoms, 7 bands, 191 irreducible k-points): 7 s on 4 vCPUs (AMD EPYC).", "BoltzTraP2, band interpolation and search for valleys (16 atoms, 7 bands, 191 irreducible k-points): 3 s on 4 vCPUs (AMD EPYC).", "Together these used 29 vCPU-minutes."]}}